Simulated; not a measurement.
{"formula": "La2RhAu3Ge4", "space_group": "P-4m2", "property": "orbital make-up of the electronic states", "method": {"name": "r²SCAN, with Löwdin's projections of the states", "program": "our DFT code", "known_error": "In our tests on 61 crystals, our DFT code and VASP agreed within 0.05 eV on a centre and 1 point on a share nine times in ten, but another choice of orbitals often changes a share by 10 to 60% of itself, and typically moves a centre by 0.1 eV, or by 0.3 for an early metal's d and 0.7 for a metal's p."}, "notes": ["Our DFT code projects the states on free atoms' orbitals, made orthogonal by Löwdin's method, and our own script averages over energy, so counts and shares are approximate.", "A shell's centre is the mean energy of the middle 80% of its filled states, over all its element's atoms, and its marks are the means around their 10% and 90% points. Its count includes its share of the bonds, so a formally empty shell has one too.", "Energies are from the Fermi level, and states are counted down to −12 eV, or −17 for La 5d, Ge 4s and Ge 4p. A shell may have gaps between its marks, so its centre is a mean and needn't be a level. Weight in a distant band can pull a mark far out, and the centre too.", "Densities of states are of both spins, and are converged to about 5%, except beside narrow peaks and in dips. Those at the Fermi level are averaged over about 0.1 eV, so beside a steep edge they take in its tail.", "The rest of the states lies in shells that aren't named, such as most elements' outer s, or in no orbital, as between the atoms. Most metals' empty p shells aren't projected on, so their neighbours' counts and shares take in part of that weight.", "The d shell of La is wide enough to take in part of the neighbours' states, so its weight in the filled states and at the Fermi level can be too high.", "The f shell of La is empty in the free atom, so its count is mixed in from other states, and its weight in the filled states and at the Fermi level depends much on the projection.", "These states are calculated without spin–orbit coupling, which would split Au 5d."], "values": {"filled_shells": {"La 5d": {"electrons_per_atom": 2.1, "centre_eV": -2.7, "lower_mark_eV": -8.1, "upper_mark_eV": -0.3}, "La 4f": {"electrons_per_atom": 0.2, "centre_eV": -2.0, "lower_mark_eV": -6.0, "upper_mark_eV": -0.2}, "Rh 4d": {"electrons_per_atom": 8.4, "centre_eV": -2.27, "lower_mark_eV": -4.0, "upper_mark_eV": -0.6}, "Au 5d": {"electrons_per_atom": 9.5, "centre_eV": -5.58, "lower_mark_eV": -6.7, "upper_mark_eV": -3.7}, "Ge 4s": {"electrons_per_atom": 1.5, "centre_eV": -8.84, "lower_mark_eV": -10.9, "upper_mark_eV": -2.8}, "Ge 4p": {"electrons_per_atom": 2.9, "centre_eV": -3.54, "lower_mark_eV": -6.8, "upper_mark_eV": -0.7}}, "states_at_the_fermi_level_per_eV_per_atom": 0.54, "mean_states_per_eV_per_atom_in_ranges_from_the_fermi_level": {"−1.5 to 0 eV": 0.51, "−0.3 to 0 eV": 0.6, "0 to 0.3 eV": 0.44, "0 to 1.5 eV": 0.37}, "shares_at_the_fermi_level_percent": {"Ge 4p": 30, "La 5d": 27, "Rh 4d": 19, "Au 5d": 7, "Ge 4s": 5, "La 4f": 4, "the rest": 8}, "states_at_the_fermi_level_per_eV_per_atom_of_its_element": {"La 5d": 0.72, "La 4f": 0.11, "Rh 4d": 1.05, "Au 5d": 0.13, "Ge 4s": 0.065, "Ge 4p": 0.4}}, "structure": {"cell": {"a": 4.422, "c": 10.463}, "sites": [["La", "2g", 0, 0.5, 0.2437], ["Rh", "1a", 0, 0, 0], ["Au", "1b", 0.5, 0.5, 0], ["Au", "2g", 0, 0.5, 0.634], ["Ge", "1c", 0.5, 0.5, 0.5], ["Ge", "1d", 0, 0, 0.5], ["Ge", "2g", 0, 0.5, 0.8767]], "relaxed_in": "r²SCAN", "starting_structure": "a calculated one from the Alexandria database"}, "ground_state": {"method": "r²SCAN", "program": "our DFT code", "energy_above_hull_meV_per_atom": 59, "magnetic_order": "none"}, "notes_on_the_results": {"notes": ["Within 1.5 eV of the Fermi level the density of states, per eV and atom and averaged over about 0.1 eV, is highest (0.65) at −0.25 eV. Within 1.5 eV of the Fermi level it is lowest (0.22) at +0.90 eV."]}, "run_times": {"this_property": ["Our DFT code, r²SCAN single point with density of states (10 atoms, 256 k-points, 1,575-point k-mesh for the density of states): 44 s on 16 vCPUs (AMD EPYC)."]}}